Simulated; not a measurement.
{"material": "Nb₄N₅ on 6H-SiC(0001)", "family": "contacts to silicon carbide", "design": {"semiconductor": "6H-SiC", "face": "(0001)", "contact": "Nb4N5"}, "name": "Nb₄N₅ on 6H-SiC(0001)", "semiconductor": "6H-SiC", "semiconductor_face": "(0001)", "contact": "Nb4N5", "contact_structure": "relaxed from COD 1539323", "contact_space_group": "I4/m", "spin": "none, so any magnetic order is left out", "terminating_element": null, "segregated_element": null, "method": "Periodic cells of alternating semiconductor and contact, each with two interfaces and its own orientation of the contact, which takes the strain. The learned potential PET-MAD chose each cell's endings and arrangement. Our DFT code then relaxed all but the semiconductor's middle in r²SCAN (PAW, 480 eV). A barrier joins r²SCAN's Fermi level to the bulk's HSE06 band edges through the electrostatic potential in that middle, with spin–orbit coupling in the valence edge. It is the named face's, and the interface energy is the mean of that face's and the opposite one's. The interface energy is against the bulk semiconductor and the strained contact, whose strain energy is the learned potential's, at the chemical potentials given, which are in the middle of any range that is left free, and against the pure element for any added atoms. That with no reservoir has each cell at the potentials that favour it least, of those that the two crystals allow. A relaxation has settled once its forces are under 0.12 eV/Å and the next step promises under 0.03 eV, or once they are under 0.35 eV/Å and two steps have gained under 0.03 eV.", "check_against_measurements": {"summary": "This method failed its comparison with measurements on such contacts. Against 8 published barriers of cleanly laid or reacted contacts on bare 6H-SiC, it was 0.39 eV off (root mean square), and 0.18 eV too high on average. Seven more, on oxygen-covered 3C-SiC, were 0.71 eV too low. Over all 15, the difference between two contacts was 0.51 eV off, which is worse than the 0.41 eV of predicting none, and had the right sign in only 12 of 23 pairs that differ by 0.2 eV or more. Most compounds, and interface energies, are unchecked. The calculated gaps are 0.11 to 0.14 eV under the measured ones in Hara's thesis (Kyoto University). So these values are this method's, and aren't known to be a real contact's.", "properties": {}}, "notes": ["with one cell, the barrier is that of the arrangement found, and another search could give a different one", "on this polar face the barrier is rough, as the potential's slope in the semiconductor's middle is followed in a straight line to the face", "every interface is clean and at 0 K; the search lets the outer 3 to 4 Å of each crystal mix, which for a reactive metal can take up most or all of the contact, as that may be only 11 Å thick", "the search is short and can miss the lowest arrangement, and the barriers have no image lowering or band bending", "the k-mesh is shifted to leave out the zone's centre, so states at a band's very edge aren't sampled; a negative barrier means that the Fermi level lies in the band, and its size is rough", "VASP supplied the band edges' small steps from the k-mesh to the true extrema, and the spin–orbit shift", "the search could add or remove outer atoms, so the element that meets the contact needn't be the one that usually ends this face"], "electron_barrier_eV": 0.94, "hole_barrier_eV": 1.97, "hse06_band_gap_eV": 2.91, "interface_energy_J_per_m2": 0.72, "interface_energy_with_no_reservoir_J_per_m2": 2.16, "values_are": "means over the cells", "cells_without_a_result": 0, "barrier_standard_error_eV": 0.27, "barrier_standard_error_is": "from the 0.27 eV by which such a contact's cells usually scatter", "chemical_potentials_against_the_elements_eV": {"Si": -0.36, "C": -0.36, "Nb": -1.39, "N": -1.11}, "cells": [{"contact_face": "(211)", "contact_strains_percent": [1.1, -0.0], "area_angstrom2": 41.0, "formula": "C40N30Nb20Si45", "electron_barrier_eV": 0.94, "hole_barrier_eV": 1.97, "interface_energy_J_per_m2": 0.72, "rough_electron_barrier_at_the_opposite_face_eV": 1.39, "k_mesh": [6, 4, 1], "largest_force_eV_per_angstrom": 0.09, "relaxation_settled": true, "thickest_mixed_layer_angstrom": 0.8, "contact_atoms": 50, "contact_atoms_over_3.6_angstrom_from_the_semiconductors": 23, "structure_from_the_learned_potential": {"lattice_angstrom": [[0.0, 5.329, 0.0], [-7.692, -2.664, 0.0], [3.378, 1.535, 35.214]], "species": ["N", "N", "N", "N", "N", "Nb", "Nb", "Nb", "Nb", "N", "N", "N", "N", "N", "Si", "Si", "Si", "Si", "C", "C", "C", "C", "C", "Si", "Si", "Si", "Si", "Si", "C", "C", "C", "C", "C", "Si", "Si", "Si", "Si", "Si", "C", "C", "C", "C", "C", "Si", "Si", "Si", "Si", "Si", "C", "C", "C", "C", "C", "Si", "Si", "Si", "Si", "Si", "C", "C", "C", "C", "C", "Si", "Si", "Si", "Si", "Si", "C", "C", "C", "C", "C", "Si", "Si", "Si", "Si", "Si", "C", "C", "C", "C", "C", "Si", "Si", "Si", "Si", "Si", "C", "C", "C", "C", "C", "Si", "Si", "Si", "Si", "Si", "N", "N", "N", "N", "N", "Si", "Nb", "Nb", "Nb", "Nb", "N", "N", "N", "N", "N", "Nb", "Nb", "Nb", "Nb", "N", "N", "N", "N", "N", "Nb", "Nb", "Nb", "Nb", "N", "N", "N", "N", "N", "Nb", "Nb", "Nb", "Nb"], "cartesian_positions_angstrom": [[-3.161, 1.878, -13.183], [-1.626, 4.567, -13.191], [-0.187, 1.977, -13.178], [-6.294, 1.915, -13.119], [-4.884, -0.802, -13.323], [-3.176, 0.057, -12.188], [-4.701, 2.847, -12.173], [-7.779, -2.408, -12.035], [-6.368, -0.033, -12.027], [-1.906, 0.68, -10.486], [-7.67, 1.344, -10.468], [-5.892, -1.837, -10.424], [-4.692, 0.863, -10.285], [-3.095, 3.5, -10.286], [-1.537, 4.444, -9.742], [-3.061, 1.735, -9.729], [-6.218, 1.897, -9.674], [-4.616, -0.909, -9.664], [-1.538, 4.434, -7.895], [-3.075, 1.764, -7.888], [-6.158, 1.791, -7.86], [-4.62, -0.888, -7.848], [-0.002, 1.775, -7.794], [-1.478, 2.638, -7.258], [-0.012, 0.068, -7.243], [-6.224, -0.023, -7.246], [-3.066, -0.011, -7.223], [-4.614, 2.655, -7.214], [-6.142, 0.008, -5.34], [-3.073, 0.002, -5.348], [-4.615, 2.664, -5.344], [-0.004, -0.016, -5.338], [-1.556, 2.672, -5.346], [-0.003, 1.775, -4.737], [-4.619, -0.881, -4.718], [-6.161, 1.771, -4.716], [-1.534, 4.434, -4.716], [-3.072, 1.781, -4.716], [0.0, 1.776, -2.831], [-4.615, -0.888, -2.831], [-6.153, 1.776, -2.831], [-1.538, 4.441, -2.831], [-3.077, 1.776, -2.831], [-1.538, 0.888, -2.204], [-6.153, -1.776, -2.204], [0.0, 3.553, -2.204], [-3.077, 3.553, -2.204], [-4.615, 0.888, -2.204], [-1.538, 0.888, -0.317], [-6.153, -1.776, -0.317], [0.0, 3.553, -0.317], [-3.077, 3.553, -0.317], [-4.615, 0.888, -0.317], [-6.153, 0.0, 0.314], [-3.077, 0.0, 0.314], [-4.615, 2.664, 0.314], [0.0, 0.0, 0.314], [-1.538, 2.664, 0.314], [-6.153, 0.0, 2.206], [-3.077, 0.0, 2.206], [-4.615, 2.664, 2.206], [0.0, 0.0, 2.206], [-1.538, 2.664, 2.206], [-1.538, 0.888, 2.831], [-6.153, -1.776, 2.831], [0.0, 3.553, 2.831], [-3.077, 3.553, 2.831], [-4.615, 0.888, 2.831], [-1.538, 0.89, 4.721], [-6.153, -1.777, 4.723], [0.0, 3.553, 4.722], [-3.076, 3.555, 4.723], [-4.616, 0.889, 4.723], [0.001, 1.776, 5.344], [-4.617, -0.887, 5.346], [-6.155, 1.775, 5.349], [-1.536, 4.443, 5.345], [-3.077, 1.777, 5.342], [-3.076, 1.777, 7.234], [-7.69, -0.887, 7.237], [-1.534, 4.446, 7.24], [-4.619, -0.886, 7.242], [-6.156, 1.776, 7.248], [-3.077, -0.0, 7.856], [-1.535, 2.665, 7.854], [-4.614, 2.664, 7.86], [-7.69, -2.655, 7.874], [-6.16, -0.002, 7.875], [-3.075, -0.005, 9.754], [-1.537, 2.666, 9.746], [-4.61, 2.661, 9.757], [-6.163, -0.004, 9.787], [-7.685, -2.646, 9.788], [-1.53, 4.443, 10.364], [-3.073, 1.767, 10.352], [-4.61, -0.893, 10.377], [-6.142, 1.78, 10.384], [-0.02, 1.794, 10.431], [-4.605, -0.88, 12.105], [-1.518, 4.347, 12.107], [-2.982, 1.782, 12.102], [-6.108, 1.794, 12.118], [-0.173, 1.87, 12.216], [-1.673, 2.736, 12.769], [-4.617, 2.672, 13.351], [-6.077, 0.013, 13.346], [-7.61, 2.648, 13.38], [-3.067, -0.039, 13.364], [-2.654, 3.306, 14.227], [-6.024, -1.753, 14.591], [-1.447, 0.842, 14.559], [-4.56, 0.778, 14.569], [-7.634, 0.885, 14.547], [-3.024, 1.688, 15.7], [-1.488, 4.369, 15.823], [-7.503, -0.875, 15.795], [-6.01, 1.738, 15.777], [-7.606, 2.613, 16.985], [-3.022, -0.051, 16.969], [-6.048, -0.025, 17.042], [-1.484, 2.538, 16.999], [-4.485, 2.584, 17.092], [-6.084, -1.767, 18.17], [-4.538, 0.724, 18.233], [-2.865, 3.595, 18.27], [-1.405, 0.736, 18.288], [-2.957, 1.76, 19.436], [-5.954, 1.754, 19.526], [-1.397, 4.32, 19.502], [-4.517, -1.02, 19.506], [-7.536, -1.032, 19.567], [-1.434, 2.544, 20.795], [-7.62, 2.479, 20.72], [-5.906, -0.025, 20.818], [-4.437, 2.58, 20.844]]}, "structure_relaxed_in_r2scan": {"lattice_angstrom": [[0.0, 5.329, 0.0], [-7.692, -2.664, 0.0], [3.269, 1.596, 35.282]], "species": ["N", "N", "N", "N", "N", "Nb", "Nb", "Nb", "Nb", "N", "N", "N", "N", "N", "Si", "Si", "Si", "Si", "C", "C", "C", "C", "C", "Si", "Si", "Si", "Si", "Si", "C", "C", "C", "C", "C", "Si", "Si", "Si", "Si", "Si", "C", "C", "C", "C", "C", "Si", "Si", "Si", "Si", "Si", "C", "C", "C", "C", "C", "Si", "Si", "Si", "Si", "Si", "C", "C", "C", "C", "C", "Si", "Si", "Si", "Si", "Si", "C", "C", "C", "C", "C", "Si", "Si", "Si", "Si", "Si", "C", "C", "C", "C", "C", "Si", "Si", "Si", "Si", "Si", "C", "C", "C", "C", "C", "Si", "Si", "Si", "Si", "Si", "N", "N", "N", "N", "N", "Si", "Nb", "Nb", "Nb", "Nb", "N", "N", "N", "N", "N", "Nb", "Nb", "Nb", "Nb", "N", "N", "N", "N", "N", "Nb", "Nb", "Nb", "Nb", "N", "N", "N", "N", "N", "Nb", "Nb", "Nb", "Nb"], "cartesian_positions_angstrom": [[-3.202, 1.832, -13.185], [-1.629, 4.56, -13.238], [-0.137, 1.942, -13.236], [-6.216, 1.834, -13.182], [-4.851, -0.848, -13.481], [-3.17, -0.028, -12.193], [-4.663, 2.925, -12.199], [-7.723, -2.492, -12.136], [-6.26, -0.108, -12.059], [-1.925, 0.668, -10.483], [-7.668, 1.359, -10.483], [-5.853, -1.882, -10.418], [-4.711, 0.863, -10.258], [-3.082, 3.492, -10.292], [-1.523, 4.451, -9.739], [-3.053, 1.734, -9.722], [-6.214, 1.875, -9.665], [-4.612, -0.913, -9.667], [-1.536, 4.438, -7.895], [-3.076, 1.77, -7.885], [-6.162, 1.791, -7.852], [-4.615, -0.887, -7.85], [-0.001, 1.778, -7.821], [-1.479, 2.643, -7.261], [-0.011, 0.067, -7.245], [-6.219, -0.02, -7.247], [-3.064, -0.004, -7.226], [-4.615, 2.659, -7.216], [-6.141, 0.008, -5.341], [-3.071, 0.004, -5.347], [-4.615, 2.668, -5.341], [-0.004, -0.016, -5.34], [-1.554, 2.674, -5.349], [-0.004, 1.776, -4.736], [-4.617, -0.878, -4.718], [-6.16, 1.772, -4.717], [-1.534, 4.435, -4.716], [-3.072, 1.785, -4.718], [0.0, 1.776, -2.831], [-4.615, -0.888, -2.831], [-6.153, 1.776, -2.831], [-1.538, 4.441, -2.831], [-3.077, 1.776, -2.831], [-1.538, 0.888, -2.204], [-6.153, -1.776, -2.204], [0.0, 3.553, -2.204], [-3.077, 3.553, -2.204], [-4.615, 0.888, -2.204], [-1.538, 0.888, -0.317], [-6.153, -1.776, -0.317], [0.0, 3.553, -0.317], [-3.077, 3.553, -0.317], [-4.615, 0.888, -0.317], [-6.153, 0.0, 0.314], [-3.077, 0.0, 0.314], [-4.615, 2.664, 0.314], [0.0, 0.0, 0.314], [-1.538, 2.664, 0.314], [-6.153, 0.0, 2.206], [-3.077, 0.0, 2.206], [-4.615, 2.664, 2.206], [0.0, 0.0, 2.206], [-1.538, 2.664, 2.206], [-1.538, 0.888, 2.831], [-6.153, -1.776, 2.831], [0.0, 3.553, 2.831], [-3.077, 3.553, 2.831], [-4.615, 0.888, 2.831], [-1.539, 0.888, 4.719], [-6.154, -1.776, 4.722], [-0.0, 3.553, 4.722], [-3.077, 3.553, 4.722], [-4.617, 0.889, 4.722], [-0.001, 1.776, 5.343], [-4.616, -0.887, 5.347], [-6.156, 1.777, 5.349], [-1.538, 4.442, 5.346], [-3.077, 1.776, 5.343], [-3.079, 1.777, 7.232], [-7.696, -0.886, 7.23], [-1.539, 4.443, 7.237], [-4.618, -0.885, 7.238], [-6.158, 1.777, 7.244], [-3.078, 0.002, 7.867], [-1.539, 2.665, 7.859], [-4.614, 2.666, 7.864], [-7.697, -2.654, 7.872], [-6.164, -0.005, 7.871], [-3.077, 0.002, 9.766], [-1.542, 2.666, 9.746], [-4.608, 2.665, 9.757], [-6.169, -0.006, 9.772], [-7.699, -2.649, 9.778], [-1.537, 4.435, 10.376], [-3.072, 1.775, 10.375], [-4.62, -0.887, 10.379], [-6.151, 1.779, 10.355], [-0.024, 1.791, 10.427], [-4.611, -0.866, 12.117], [-1.534, 4.325, 12.124], [-2.968, 1.793, 12.133], [-6.127, 1.789, 12.081], [-0.157, 1.85, 12.217], [-1.644, 2.721, 12.855], [-4.666, 2.664, 13.366], [-6.077, 0.09, 13.355], [-7.608, 2.629, 13.361], [-3.097, -0.025, 13.349], [-2.72, 3.391, 14.274], [-6.064, -1.757, 14.578], [-1.527, 0.924, 14.521], [-4.569, 0.713, 14.576], [-7.727, 0.921, 14.502], [-3.148, 1.762, 15.676], [-1.532, 4.421, 15.925], [-7.563, -0.858, 15.664], [-5.995, 1.668, 15.8], [-7.649, 2.658, 16.944], [-3.094, 0.007, 16.97], [-6.115, -0.017, 17.06], [-1.555, 2.563, 16.986], [-4.55, 2.614, 17.113], [-6.167, -1.716, 18.129], [-4.532, 0.749, 18.254], [-2.872, 3.64, 18.281], [-1.484, 0.748, 18.312], [-3.038, 1.784, 19.471], [-6.008, 1.771, 19.536], [-1.428, 4.311, 19.522], [-4.592, -0.997, 19.509], [-7.564, -1.022, 19.596], [-1.497, 2.527, 20.761], [-7.663, 2.47, 20.692], [-6.04, 0.032, 20.856], [-4.543, 2.668, 20.884]]}}], "notes_on_the_results": {"notes": ["the search could add or remove atoms at the chemical potentials given, as if from a reservoir, and the interface energy includes what that gained; had the two crystals been their only source, with pure elements left over, the same cells would give 2.16 J/m², or less if those elements reacted in turn"]}, "run_times": ["structure search with the learned potential PET-MAD, 7 runs (130 to 234 atoms): 849 to 1,413 s each on 16 vCPUs (AMD EPYC).", "r²SCAN relaxation in our DFT code (135 atoms): 631 s on 16 vCPUs (AMD EPYC).", "r²SCAN single point in our DFT code (135 atoms): 387 s on 16 vCPUs (Intel Xeon)."]}